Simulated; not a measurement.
{"formula": "LiBeP", "space_group": "P4/nmm", "property": "elastic stiffness", "method": {"name": "r²SCAN, from the stresses under strains of about 1% with the atoms relaxed, at 0 K", "program": "dft", "known_error": "In our tests of r²SCAN on semiconductors and insulators without moments, the bulk modulus was typically 6% from the measured one (167 crystals), and the shear modulus 4%, mostly too high (57)."}, "notes": ["The constants are the independent ones, in Voigt's notation, with x along a and y in the plane of a and b.", "The first three moduli are a polycrystal's, as Hill's means of Reuss's and Voigt's bounds, and they give the sound speeds and the Debye temperature. The hydrostatic bulk modulus is a single crystal's, in the limit of zero pressure. The minimum conductivity is Cahill's estimate of what vibrations alone would carry in the same solid fully disordered, at high temperature, and isn't the crystal's.", "An elastically stable crystal can still have unstable vibrations.", "The remaining notes are on the crystal's structure and ground state.", "The gap in r²SCAN is typically 20 to 30% too narrow, by our tests."], "values": {"bulk_modulus_GPa": 64.5, "shear_modulus_GPa": 46.1, "young_modulus_GPa": 112, "poisson_ratio": 0.21, "elastically_stable": true, "elastic_constants_GPa": {"C11": 181, "C12": 7.0, "C13": 22.8, "C33": 119, "C44": 44.1, "C66": 22.1}, "density_g_per_cm3": 1.99, "hydrostatic_bulk_modulus_GPa": 63.8, "bulk_modulus_bounds_GPa": [63.8, 65.2], "shear_modulus_bounds_GPa": [41.6, 50.7], "universal_anisotropy_index": 1.1, "bulk_over_shear_modulus": 1.4, "young_moduli_along_x_y_z_GPa": [177, 177, 114], "linear_compressibilities_along_x_y_z_per_TPa": [4.51, 4.51, 6.65], "longitudinal_sound_speed_km_per_s": 7.95, "transverse_sound_speed_km_per_s": 4.81, "mean_sound_speed_km_per_s": 5.32, "debye_temperature_K": 673, "minimum_lattice_thermal_conductivity_W_per_m_K": 1.8}, "measured": ["Measured: density 1.98 g/cm³ (anti-PbFCl type)."], "structure": {"origin_choice": 2, "cell": {"a": 3.608, "c": 6.003}, "sites": [["Li", "2c", 0.25, 0.25, 0.3535], ["Be", "2a", 0.75, 0.25, 0], ["P", "2c", 0.25, 0.25, 0.783]], "relaxed_in": "r²SCAN", "starting_structure": "a measured one from the Crystallography Open Database"}, "ground_state": {"method": "r²SCAN", "program": "dft", "energy_above_hull_meV_per_atom": 0, "magnetic_order": "none"}, "run_times": {"this_property": ["r²SCAN relaxation in a fixed cell for the elastic constants, 4 runs (6 atoms, 216 k-points): from 5 s (3 steps) to 16 s (4 steps) on 4 vCPUs, summing to 36 s."]}}